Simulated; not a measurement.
{"formula": "Sr2InTaO6", "space_group": "Fm-3m", "property": "Seebeck coefficient against doping and temperature", "of": {"carriers": "electrons"}, "method": {"name": "Boltzmann equation at a constant relaxation time, on r²SCAN's bands with spin–orbit coupling", "program": "The DFT code and BoltzTraP2 26.3.1", "known_error": "In our only tests with gaps over 1 eV in r²SCAN, on three oxides and TiCoSb, whose gaps reach 2.2 eV, it fell short of all 14 measured coefficients, typically by a third."}, "notes": ["BoltzTraP2 interpolated the bands from 70 k-points that symmetry leaves distinct, and misses further points near the edges by about 1 meV.", "Each mass is that of one parabolic band with as many electrons and the same conductivity or Seebeck coefficient.", "While one sign of carrier conducts, the coefficient depends on how the relaxation time changes with energy, and not on its length. The second set of values has scattering in proportion to the density of states, which in doped crystals missed measurements by more, nearly always falling short, and sometimes had the wrong sign.", "Doping only moves the Fermi level in the static crystal's bands, which is crude at 10²¹ per cm³. Phonon drag and polarons are left out, and whether the crystal can be so doped or so heated isn't calculated.", "The remaining notes are on the crystal's structure and ground state.", "In a wide-gap oxide of Ti, V, Nb, Ta, Mo or W, the gap in r²SCAN is typically 0 to 15% below the measured edge of absorption, by our tests.", "With spin–orbit coupling a gap in r²SCAN is usually too narrow, so it needn't be nearer the real one than the gap without."], "caution": "Some of these results are doubtful; see the notes after them.", "values": {"net_doping_per_cm3": [1e+18, 1e+19, 1e+20, 1e+21], "seebeck_coefficient_microvolt_per_K": {"300 K": [-701, -503, -310, -149], "600 K": [-813, -615, -417, -228], "900 K": [-860, -661, -463, -268]}, "seebeck_coefficient_with_scattering_by_density_of_states_microvolt_per_K": {"300 K": [-615, -417, -225, -71], "600 K": [-733, -535, -339, -160], "900 K": [-811, -613, -416, -230]}, "conductivity_over_relaxation_time_1e18_per_ohm_m_s": {"300 K": [0.0084, 0.084, 0.83, 7.4], "600 K": [0.0065, 0.065, 0.65, 6.1], "900 K": [0.0054, 0.054, 0.54, 5.2]}, "fermi_level_above_the_conduction_band_bottom_eV": {"300 K": [-0.14, -0.08, -0.02, 0.06], "600 K": [-0.36, -0.24, -0.12, 0.01], "900 K": [-0.59, -0.42, -0.24, -0.05]}, "conductivity_mass_in_electron_masses": {"300 K": [3.4, 3.4, 3.4, 3.8], "600 K": [4.3, 4.3, 4.4, 4.6], "900 K": [5.2, 5.2, 5.2, 5.4]}, "seebeck_mass_in_electron_masses": {"300 K": [5.0, 5.0, 5.1, 6.0], "600 K": [5.9, 5.9, 6.0, 6.1], "900 K": [5.7, 5.7, 5.7, 5.6]}, "highest_power_factor_over_relaxation_time_1e10_W_per_m_K2_s": {"300 K": 16, "600 K": 32, "900 K": 37}, "doping_at_that_power_factor_per_cm3": {"300 K": 1e+21, "600 K": 1e+21, "900 K": 1e+21}, "seebeck_coefficient_at_that_power_factor_microvolt_per_K": {"300 K": -149, "600 K": -228, "900 K": -268}, "gap_of_these_bands_eV": 4.79}, "structure": {"cell": {"a": 8.174}, "sites": [["Sr", "8c", 0.25, 0.25, 0.25], ["In", "4a", 0, 0, 0], ["Ta", "4b", 0.5, 0.5, 0.5], ["O", "24e", 0.2589, 0, 0]], "relaxed_in": "r²SCAN", "starting_structure": "a calculated one from the Materials Project"}, "ground_state": {"method": "r²SCAN", "program": "dft", "energy_above_hull_meV_per_atom": 38, "magnetic_order": "none"}, "notes_on_the_results": {"notes": ["The bands have a gap of 4.79 eV, against a gap of 4.90 eV without spin–orbit coupling.", "Within 0.3 eV of their bottom, the conduction bands have minima at Γ (one valley, shared by 2 bands) and at Γ (one valley, 0.29 eV higher).", "The highest power factor is sought among the dopings of 10¹⁷ to 10²¹ per cm³ that give the coefficient the carriers' own sign, and leave the Fermi level within 0.5 eV of the gap. At 300, 600 and 900 K it is still rising at one of those limits.", "The remaining notes are on the crystal's structure and ground state.", "The crystal lies 38 meV per atom above another structure of this formula, a measured one (COD 1544359) in space group P2_1/c."]}, "run_times": {"this_property": ["r²SCAN+SOC single point with band energies (10 atoms, 4×4×4 k-mesh, bands at 20 k-points): 15 s on 4 vCPUs (AMD EPYC).", "r²SCAN+SOC single point with band energies (10 atoms, 4×4×4 k-mesh, bands at 78 k-points): 13 s on 16 vCPUs (AMD EPYC).", "BoltzTraP2, band interpolation and Boltzmann transport (10 atoms, 15 bands, 70 irreducible k-points): 7 s on 4 vCPUs (Intel Xeon).", "BoltzTraP2, band interpolation and search for valleys (10 atoms, 15 bands, 70 irreducible k-points): 3 s on 4 vCPUs (Intel Xeon).", "Together these used 5.1 vCPU-minutes."]}}